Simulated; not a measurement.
{"formula": "HgCd3Se4", "space_group": "Pmn2_1", "property": "relaxed structure and formation energy", "method": {"name": "r²SCAN+rVV10", "program": "dft", "known_error": "On compounds with a large volume per atom in our tests, it missed measured formation enthalpies by 0.06 eV per atom and volumes by 1.7% on average. Its competing phases and elements may have used any of our builds. Put on one zero, their energies agreed within 0.13 meV per atom in nine of ten, but about one magnetic run in fifty ended in another state."}, "notes": ["A learned potential took the relaxation's first steps, and DFT finished it. No distortion of lower symmetry was looked for, except any that an order of spins or orbitals brings, so the crystal may be unstable against one.", "The values with spin–orbit coupling rest on a further run, with no atom moved. All the others leave it out.", "The hull is built from a list of measured and predicted phases of these elements, in the same method. Most of those were relaxed by a learned potential and then loosely by DFT, which in a few left the potential's cell as it was.", "A label such as Cd1 counts that element's sites, in the structure's order.", "The formation energy is relative to solid Hg, hcp Cd and trigonal Se.", "Without spin–orbit coupling, a narrow gap in r²SCAN+rVV10 of a compound of Sb, Te, Hg or Tl can be too wide as well as too narrow.", "With spin–orbit coupling a gap in r²SCAN+rVV10 is usually too narrow, so it needn't be nearer the real one than the gap without."], "caution": "Some of these results are doubtful; see the notes after them.", "structure": {"cell": {"a": 8.643, "b": 7.488, "c": 7.061}, "sites": [["Hg", "2a", 0, 0.1661, 0], ["Cd", "2a", 0, 0.8335, 0.5008], ["Cd", "4b", 0.25, 0.6665, 0.0006], ["Se", "2a", 0, 0.1665, 0.6222], ["Se", "2a", 0, 0.8311, 0.1261], ["Se", "4b", 0.2485, 0.6658, 0.626]], "relaxed_in": "r²SCAN+rVV10", "before_relaxation": {"source": "a calculated one from the Alexandria database", "space_group": "Pmn2_1", "cell": {"a": 8.785, "b": 7.609, "c": 7.181}, "sites": [["Hg", "2a", 0, 0.1671, 0], ["Cd", "2a", 0, 0.833, 0.5004], ["Cd", "4b", 0.2499, 0.6669, 0.0006], ["Se", "2a", 0, 0.1662, 0.6219], ["Se", "2a", 0, 0.8312, 0.1259], ["Se", "4b", 0.2483, 0.6653, 0.6261]]}}, "values": {"formation_energy_eV_per_atom": -0.597, "energy_above_hull_meV_per_atom": 11, "cohesive_energy_eV_per_atom": 2.54, "band_gap_eV": 0.64, "gap_is_direct": true, "least_direct_gap_eV": 0.64, "density_g_per_cm3": 6.2, "volume_Å3_per_atom": 28.56, "magnetic_order": "none", "formation_energy_with_spin_orbit_eV_per_atom": -0.599, "band_gap_with_spin_orbit_eV": 0.53, "least_direct_gap_with_spin_orbit_eV": 0.53, "dimensions_of_bonding": 3, "is_polar": true, "nearest_neighbours_Å": {"Cd–Se": 2.64, "Hg–Se": 2.66}, "neighbours": {"Hg": "4 Se (3 at 2.66 and 1 at 2.67 Å) [HgSe₄ tetrahedron]", "Cd1": "4 Se (3 at 2.64 and 1 at 2.65 Å) [CdSe₄ tetrahedron]", "Cd2": "4 Se at 2.64 Å [CdSe₄ tetrahedron]", "Se1": "3 Cd at 2.64 Å and 1 Hg at 2.67 Å", "Se2": "3 Cd (2 at 2.64 and 1 at 2.65 Å) and 1 Hg at 2.66 Å", "Se3": "3 Cd at 2.64 Å and 1 Hg at 2.66 Å"}, "lowest_mixture_of_other_formulas": [{"formula": "CdSe", "space_group": "P6_3mc", "share_of_atoms": 0.75, "formation_energy_eV_per_atom": -0.726, "structure_is_from": "the Materials Project"}, {"formula": "HgSe", "space_group": "P3_221", "share_of_atoms": 0.25, "formation_energy_eV_per_atom": -0.254, "structure_is_from": "the Materials Project"}], "energy_above_that_mixture_meV_per_atom": 11}, "notes_on_the_results": {"notes": ["With a gap as narrow as this crystal's, r²SCAN+rVV10 can put the wrong valley lowest, as it does in Ge.", "Through its 4 Se, Hg shares corners with 12 Cd. Through its 4 Se, each Cd shares corners with 4 Hg and 8 Cd (Cd–Se–Cd 110°).", "The HgSe in the mixture lies 24 meV per atom below its usual form, which is in space group F-43m (COD 9000047).", "Another structure of this formula, one built by analogy in space group P-43m, lies 1 meV per atom below the crystal, which counts as a tie, and has nearly the same volume.", "No moments survive from a start with parallel spins.", "The band gap is direct, at Γ.", "Its band edges weren't searched for again with spin–orbit coupling, so its gap with that may be too wide."]}, "run_times": {"relaxation_and_ground_state": ["The learned potential PET-MAD, first guess at the structure, which DFT may not use (16 atoms): 9 s on 4 vCPUs (Intel Xeon).", "r²SCAN+rVV10 single point, 2 runs (16 atoms): 31 s (36 k-points) and 67 s (24 k-points, spin-polarised) on 4 vCPUs (AMD EPYC).", "r²SCAN+rVV10 single point, 2 runs (16 atoms): 20 s (96 k-points) and 23 s (128 k-points) on 16 vCPUs (AMD EPYC).", "r²SCAN+rVV10 relaxation (16 atoms, 48 k-points, 4 steps): 23 s on 16 vCPUs (AMD EPYC).", "r²SCAN+rVV10 single point with band energies (16 atoms, 54 k-points, bands at 90 k-points): 34 s on 16 vCPUs (AMD EPYC).", "r²SCAN+rVV10 single point with band energies (16 atoms, 54 k-points, bands at 4 k-points): 50 s on 4 vCPUs (AMD EPYC).", "r²SCAN+rVV10+SOC single point with band energies (16 atoms, 36 k-points, bands at 11 k-points): 77 s on 16 vCPUs (AMD EPYC).", "Together these used 58 vCPU-minutes."]}}